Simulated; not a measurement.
{"formula": "Cs2GaSb2", "space_group": "Pnma", "property": "refractive index and optical absorption", "method": {"name": "r²SCAN+rVV10 by independent particles, moved to HSE06's gap, without excitons, local fields, phonons or spin–orbit coupling", "program": "dft", "known_error": "In our tests on 54 crystals with direct gaps over 1.2 eV, it missed the refractive index measured below the gap by 3% on average, while Abbe numbers were about a quarter too high, and absorption near the edge was often only half the measured."}, "notes": ["Local fields, which are strong in a molecule or a molecular ion, would lower the index most along its bonds, and can halve the birefringence. If p, d or f levels of Sb form a band edge, spin–orbit coupling mixes them, which can brighten a weak or forbidden transition, though not one that parity forbids, and can shrink the spread between polarisations.", "The onsets share the error of HSE06's gap. In our tests on 150 semiconductors to which it gave 1 to 4 eV, HSE06 missed the measured gap by 0.3 eV on average, and was up to about 1 eV too narrow in ionic ones.", "Coordinates of k are in the reciprocal axes of the conventional cell.", "The remaining notes are on the crystal's structure and ground state.", "Without spin–orbit coupling, a narrow gap in r²SCAN+rVV10 of a compound of Sb, Te, Hg or Tl can be too wide as well as too narrow."], "structure": {"cell": {"a": 18.035, "b": 11.115, "c": 8.343}, "sites": [["Cs", "8d", 0.1304, 0.0323, 0.1223], ["Cs", "8d", 0.138, 0.056, 0.6301], ["Ga", "4c", 0.4206, 0.25, 0.3607], ["Ga", "4c", 0.4219, 0.25, 0.8914], ["Sb", "4c", 0.0122, 0.25, 0.3723], ["Sb", "4c", 0.2804, 0.25, 0.3], ["Sb", "4c", 0.2815, 0.25, 0.952], ["Sb", "4c", 0.4961, 0.25, 0.6248]], "relaxed_in": "r²SCAN+rVV10", "starting_structure": "a measured one from the Crystallography Open Database"}, "values": {"refractive_index_at_long_wavelengths": 2.7, "electronic_permittivity": 7.31, "refractive_index_at_589_nm": 3.09, "refractive_index_at_589_nm_by_polarisation": {"along a": 3.1, "along b": 2.59, "along c": 3.53}, "birefringence_at_long_wavelengths": 0.83, "birefringence_at_589_nm": 0.941, "abbe_number": null, "onset_of_direct_absorption_at_1_per_μm_eV": 1.53, "onset_above_band_gap_eV": 0.02, "onset_of_direct_absorption_at_10_per_μm_eV": 1.92, "direct_absorption_at_589_nm_per_μm": 11, "efficiency_of_an_ideal_solar_cell_0.5_μm_thick_by_direct_absorption_percent": 30.7}, "ground_state": {"method": "r²SCAN+rVV10", "program": "dft", "energy_above_hull_meV_per_atom": 0, "magnetic_order": "none"}, "notes_on_the_results": {"notes": ["Every transition is moved up by 0.35 eV, which makes the least direct gap 1.53 eV, as in HSE06. That is also its band gap, to within 0.02 eV.", "The transition across r²SCAN+rVV10's least direct gap, at a point near k = (0, 0, 0.16), is weak: its Kane energy 2|p|²/m is 0.97 eV, as a mean over polarisations (0.00 along a, 0.00 along b and 2.9 along c). The first transition at that point whose mean Kane energy is 1 eV or more lies 0.86 eV higher.", "Some polarisation reaches 1 per μm at 1.53 eV, and at 2.02 eV all of them do, a spread of 0.49 eV. By axis, it is first reached at 1.73 eV along a, 2.02 eV along b and 1.53 eV along c.", "Up to 9 eV, the mean ε₂, smoothed by 0.1 eV, has peaks of 11 at 3.7 eV and 8.1 at 4.8 eV.", "Light of 589 nm lies above the direct gap, so the index there is the real part of a complex one, which we haven't tested and which can change fast with the wavelength. The mean index doesn't rise from 656 nm to 486, where it is 3.24 and 3.10, so it has no Abbe number.", "Sunlight (AM1.5G) offers 28.6 mA/cm² above the band gap of 1.51 eV, of which a film 500 nm thick on a mirror, with no reflection at its front, absorbs 27.5. With only the radiative loss of a perfect absorber with that gap, a film's efficiency would be 30.7%."]}, "run_times": {"this_property": ["HSE06 single point with band energies (40 atoms, 4 k-points, bands at 8 k-points): 84 s on 32 vCPUs (AMD EPYC).", "r²SCAN+rVV10 single point with independent-particle optics (40 atoms, 12 k-points, 6-point k-mesh for the optics, 519 bands, k·p interpolation between the k-points): 3.2 min on 16 vCPUs (Intel Xeon).", "r²SCAN+rVV10 single point with independent-particle optics (40 atoms, 12 k-points, 1 k-point for the optics, 71 empty bands): 84 s on 16 vCPUs (Intel Xeon).", "Together these used 2.0 vCPU-hours."]}}